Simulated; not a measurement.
{"formula": "LaPt4Sn2", "space_group": "I4/mcm", "property": "Mössbauer parameters", "of": {"nucleus": "119Sn"}, "method": {"name": "r²SCAN", "program": "dft", "known_error": "In our tests its isomer shifts missed 27 measured ones by 0.12 mm/s on average, and its splittings were typically a quarter off, and too large for tin(II)."}, "notes": ["The parameters are for atoms at rest. Velocities are for the γ ray of 23.87 keV. The splitting has the sign of eQVzz, for the excited level's tabulated quadrupole moment Q of −132 mb (Stone, IAEA, INDC(NDS)-0833, 2021).", "The isomer shift is against CaSnO₃ or SnO₂, from the density at the nucleus by a straight line that is fitted to the measured shifts of 27 sites. How well it ranks similar crystals hasn't been tested.", "Spin–orbit coupling is left out, which can move the gradients at and beside Pt and Sn. In our tests it moved some heavy elements' by next to nothing, and Bi's in Bi₂Se₃ by over half.", "Where the asymmetry is near 1, the signs and Vzz's axis say little."], "structure": {"cell": {"a": 7.921, "c": 9.059}, "sites": [["La", "4a", 0, 0, 0.25], ["Pt", "16l", 0.1424, 0.6424, 0.158], ["Sn", "8h", 0.3433, 0.8433, 0]], "relaxed_in": "r²SCAN", "starting_structure": "a guess, made by putting other elements into another crystal's structure, and relaxing or resizing it with learned potentials"}, "values": {"sites": {"Sn": {"isomer_shift_mm_per_s": 1.46, "quadrupole_splitting_mm_per_s": 0.81, "Vzz_1e21_V_per_m2": -8.67, "asymmetry": 0.89, "Vzz_axis": "at right angles to c"}}}, "ground_state": {"method": "r²SCAN", "program": "dft", "energy_above_hull_meV_per_atom": 97, "magnetic_order": "none"}, "notes_on_the_results": {"notes": ["By Löwdin's projections, Sn's valence shell holds 1.40 s and 2.79 p electrons, of which the p orbital along the axis of Vzz holds 0.95 electrons, and the two across it 0.92 each on average. These counts move charge from anions to cations, so they compare only between sites with like neighbours, and to about 0.03 electron. In our tests an imbalance of under 0.2 electron followed the gradient poorly. In a few test crystals an s electron was worth about +3.6 mm/s of shift, and a p electron −0.4."]}, "run_times": {"this_property": ["r²SCAN single point with electric field gradients (14 atoms, 9×9×9 k-mesh): 17 s on 16 vCPUs (Intel Xeon).", "r²SCAN single point with electric field gradients (14 atoms, 7×7×7 k-mesh): 33 s on 4 vCPUs (Intel Xeon).", "r²SCAN single point (14 atoms, 7×7×7 k-mesh): 68 s on 4 vCPUs (Intel Xeon).", "Together these used 11 vCPU-minutes."]}}